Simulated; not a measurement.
{"material": "amorphous SiO₂/largely crystalline HfO₂ with an oxide layer of 75% Tl and 25% Ti", "family": "dipole layers between amorphous silica and largely crystalline hafnia", "design": {"dopant": "Tl", "codopant": "Ti", "share": 25}, "added_cations_1e14_per_cm2": {"Ti": 1.81, "Tl": 5.44}, "method": "Learned potentials made this structure. NEP89 quenched the two films, and PET-MAD relaxed them, and then, with every mass set to 25 u, melted the middle of the stack at 5000 K, held it at 3200 K for 4.5 ps, cooled it to 1400 K in 9 ps and then to 100 K, and relaxed it. r²SCAN at 500 eV (PAW, Γ point, dipole correction) then relaxed it for up to 12 steps, towards 0.12 eV/Å. Atoms tagged 0 stayed where the potentials put them, and those tagged 2 moved as one body. The undoped stacks' and crystalline oxides' values were calculated beforehand in the DFT code, with the same PAW files. A threshold shift is the vacuum step of a blank, which is the same stack with a layer of HfO₂, less this stack's.", "check_against_measurements": "This method missed its check: for six elements, differences between mean shifts were 0.32 V off, where 0.25 was allowed and predicting no change gives 0.44. That supports a large change's direction, and not its size. The other quantities are unchecked. Measured with Ti alone, in other stacks: about +0.25 V for 1 nm of its oxide (Maeng et al., Applied Physics Letters 96, 082905, 2010). No measured shift was compared for Tl.", "limits": "There is no silicon channel, gate metal or fixed charge, and the layer was put at the interface by hand. The potentials have no explicit long-range electrostatics. PET-MAD's energies favour large dipoles more than r²SCAN's do, so it probably exaggerates differences between layers. The slab's free faces can set its gap. The melt's height is fixed by an assumed volume for each oxide, which the added thickness mostly repeats.", "note": "This is one small glass. Its step scatters from glass to glass by 0.6 to 1.2 V, depending on the layer, so only the mean of many is a prediction. A state's shares are as the DFT code divides it among the atoms, and another division would give other shares.", "zero_of_the_shifts": "The blank only adds HfO₂ to HfO₂, which should shift nothing, yet its vacuum step lies 0.26 ± 0.05 V from that of the stack with no layer, for an unknown cause. So the zero of these shifts is unsure by about that much, and those from the blank were mostly more negative than the measured ones.", "threshold_shift_of_all_cells_V": {"mean": -0.962, "standard_error": 0.072, "cells": 125, "mean_from_the_stack_with_no_layer": -0.69}, "r2SCAN": {"vacuum_step_hafnia_less_silica_eV": -0.091, "slab_gap_eV": 3.13, "highest_filled_state_shares": {"O": 0.89, "Si": 0.0, "Hf": 0.04, "Tl": 0.06, "Ti": 0.0}, "lowest_empty_state_shares": {"O": 0.25, "Si": 0.01, "Hf": 0.03, "Tl": 0.21, "Ti": 0.5}, "threshold_shift_V": -0.683, "largest_force_left_eV_per_angstrom": 0.109, "dopants": {"Ti": {"effective_coordination_number": 3.93, "oxygen_bond_angstrom": 1.809, "share_of_its_oxygens_on_Si": 0.43, "share_of_its_oxygens_on_Hf": 0.43}, "Tl": {"effective_coordination_number": 2.96, "oxygen_bond_angstrom": 2.535, "share_of_its_oxygens_on_Si": 0.06, "share_of_its_oxygens_on_Hf": 0.88}}, "Si_O_Si_bridges": 46, "oxygens_on_one_Si": 4, "O_O_bonds": 0}, "structure_from_the_learned_potentials": {"cell_angstrom": [10.5, 10.5, 29.0], "elements": "O O O O O O Si O O O O Si O Si O O O O O O Si Si O O O Si O O Si Si O O Si O O O Si Si O O O Si O Si O Si O O O O O Si Si Si O O Si Si O Si O Si O Si O O O Si O O O Si O O O Hf O O O Hf Hf Hf O O O Hf Hf O O O O O O O O O O O Hf O O Hf O Hf O Hf O O Hf Hf O O Hf O O Hf Hf Hf O O O O O Hf Hf Hf O O O O O O Hf O O O Hf Hf O O Hf Hf O O O Tl Ti O Tl Tl O O O O Tl Tl Tl O Ti", "tags": "100011010110110101000100011010111101001101001011100110001101101100100010121122221211212212122221111112212112212121122112222121111212211211122212111111111111111", "positions_angstrom": [[0.113, 5.376, 12.49], [0.661, 9.747, 8.128], [6.392, 0.08, 5.864], [7.056, 6.276, 7.753], [9.304, 0.987, 11.722], [6.563, 4.728, 9.77], [3.548, 4.322, 8.375], [0.855, 0.431, 13.218], [1.014, 5.761, 5.505], [2.068, 8.837, 10.3], [7.232, 9.282, 12.699], [2.032, 4.522, 5.804], [3.447, 7.071, 11.568], [6.429, 8.699, 9.714], [0.21, 8.219, 6.01], [8.618, 2.081, 9.408], [8.786, 9.761, 6.853], [3.513, 5.42, 9.54], [6.623, 9.384, 8.278], [3.448, 2.837, 9.022], [7.683, 5.137, 8.684], [6.319, 10.455, 11.96], [4.848, 4.446, 7.406], [6.923, 8.059, 5.928], [3.56, 4.6, 5.152], [10.341, 5.943, 9.43], [5.033, 5.161, 11.664], [0.083, 6.417, 7.917], [1.633, 10.101, 9.41], [8.781, 2.547, 7.878], [5.739, 7.223, 9.857], [2.469, 4.57, 11.825], [2.522, 8.361, 11.764], [3.27, 9.499, 12.605], [0.452, 0.403, 5.75], [0.699, 2.759, 12.014], [10.4, 6.648, 6.307], [6.131, 1.59, 6.431], [0.55, 4.565, 9.978], [9.287, 7.704, 12.654], [1.228, 3.154, 5.355], [0.893, 4.268, 11.557], [7.602, 1.926, 6.99], [0.953, 1.858, 6.316], [0.259, 7.07, 10.503], [5.069, 4.354, 5.799], [8.76, 5.826, 9.663], [5.585, 9.662, 10.729], [8.309, 3.473, 11.693], [2.431, 1.623, 6.926], [10.278, 2.245, 7.37], [0.392, 1.17, 11.866], [8.294, 2.048, 11.004], [3.51, 1.493, 8.118], [5.62, 2.829, 5.479], [5.017, 1.381, 7.584], [7.905, 8.026, 11.92], [6.165, 5.945, 10.789], [8.871, 6.285, 5.82], [3.54, 5.535, 11.15], [1.008, 0.67, 10.452], [7.275, 6.494, 6.162], [1.764, 8.716, 15.378], [0.106, 6.96, 12.114], [2.263, 4.556, 7.416], [8.531, 4.134, 7.746], [7.93, 8.515, 10.367], [10.399, 9.663, 6.683], [6.222, 5.468, 5.407], [3.064, 0.186, 8.927], [1.307, 7.835, 12.708], [7.186, 9.444, 6.742], [2.243, 9.516, 18.034], [3.989, 10.299, 23.835], [3.941, 9.321, 20.098], [9.162, 8.267, 19.62], [9.226, 2.652, 21.834], [7.486, 7.859, 23.79], [7.491, 10.302, 23.838], [5.737, 3.9, 23.418], [5.797, 2.754, 19.666], [7.488, 1.242, 22.313], [9.262, 4.293, 18.107], [9.606, 9.348, 17.907], [3.987, 2.606, 23.785], [0.469, 0.291, 18.395], [3.992, 6.486, 22.312], [9.238, 0.122, 22.024], [9.413, 1.61, 18.094], [3.986, 5.05, 23.843], [0.479, 9.33, 19.962], [2.232, 2.646, 21.833], [0.492, 5.046, 23.848], [9.234, 7.9, 21.832], [5.74, 0.123, 22.021], [7.35, 9.209, 19.41], [7.535, 6.776, 20.213], [7.102, 6.59, 11.965], [2.247, 2.938, 19.728], [0.464, 4.023, 20.007], [2.283, 1.543, 18.257], [5.741, 9.151, 23.41], [5.734, 2.65, 21.83], [7.531, 5.462, 18.659], [7.487, 5.051, 23.847], [9.189, 2.78, 19.713], [4.048, 3.958, 19.849], [0.482, 2.604, 23.788], [9.236, 3.901, 23.422], [5.676, 8.165, 19.657], [5.74, 5.37, 22.028], [4.0, 1.5, 20.233], [7.488, 6.49, 22.318], [3.934, 6.727, 20.054], [5.479, 0.503, 13.227], [2.242, 9.148, 23.41], [0.492, 6.484, 22.315], [3.247, 8.115, 16.646], [7.491, 4.041, 20.008], [2.248, 7.895, 21.826], [7.481, 2.608, 23.79], [3.996, 7.857, 23.783], [9.24, 5.374, 22.035], [2.159, 8.202, 19.763], [3.988, 1.237, 22.31], [4.07, 5.462, 18.434], [0.526, 6.756, 20.174], [7.476, 1.57, 20.159], [0.468, 1.499, 20.149], [0.497, 7.854, 23.782], [0.51, 0.623, 16.199], [2.24, 5.368, 22.025], [9.239, 9.153, 23.415], [2.089, 6.974, 18.091], [5.901, 6.708, 18.271], [0.49, 10.295, 23.841], [0.469, 5.46, 18.635], [3.87, 0.247, 18.625], [2.202, 4.407, 18.167], [2.236, 0.12, 22.022], [0.487, 1.236, 22.315], [2.238, 3.9, 23.418], [4.607, 8.536, 15.029], [5.741, 7.899, 21.826], [9.229, 6.75, 18.22], [9.653, 8.01, 15.922], [4.228, 9.967, 14.054], [3.96, 6.239, 16.485], [7.405, 0.034, 17.265], [6.864, 3.723, 13.374], [6.881, 1.285, 11.261], [5.838, 4.239, 18.047], [4.77, 9.041, 17.742], [3.219, 0.554, 15.112], [4.52, 2.858, 16.103], [9.501, 2.684, 15.952], [6.118, 6.67, 15.517], [5.373, 1.495, 18.049], [1.46, 10.45, 14.904]]}, "structure_after_r2SCAN": {"cell_angstrom": [10.5, 10.5, 29.0], "elements": "O O O O O O Si O O O O Si O Si O O O O O O Si Si O O O Si O O Si Si O O Si O O O Si Si O O O Si O Si O Si O O O O O Si Si Si O O Si Si O Si O Si O Si O O O Si O O O Si O O O Hf O O O Hf Hf Hf O O O Hf Hf O O O O O O O O O O O Hf O O Hf O Hf O Hf O O Hf Hf O O Hf O O Hf Hf Hf O O O O O Hf Hf Hf O O O O O O Hf O O O Hf Hf O O Hf Hf O O O Tl Ti O Tl Tl O O O O Tl Tl Tl O Ti", "tags": "100011010110110101000100011010111101001101001011100110001101101100100010121122221211212212122221111112212112212121122112222121111212211211122212111111111111111", "positions_angstrom": [[0.076, 5.426, 12.469], [0.661, 9.747, 8.128], [6.392, 0.08, 5.864], [7.056, 6.276, 7.753], [9.246, 1.016, 11.674], [6.557, 4.725, 9.76], [3.548, 4.322, 8.375], [0.781, 0.51, 13.156], [1.014, 5.761, 5.505], [2.022, 8.847, 10.291], [7.132, 9.29, 12.711], [2.032, 4.522, 5.804], [3.45, 7.124, 11.551], [6.404, 8.698, 9.717], [0.21, 8.219, 6.01], [8.594, 2.13, 9.412], [8.786, 9.761, 6.853], [3.504, 5.43, 9.531], [6.623, 9.384, 8.278], [3.448, 2.837, 9.022], [7.683, 5.137, 8.684], [6.214, 10.44, 11.943], [4.848, 4.446, 7.406], [6.923, 8.059, 5.928], [3.56, 4.6, 5.152], [10.324, 5.994, 9.44], [5.016, 5.183, 11.654], [0.083, 6.417, 7.917], [1.62, 10.122, 9.412], [8.781, 2.547, 7.878], [5.75, 7.205, 9.833], [2.452, 4.631, 11.832], [2.5, 8.4, 11.761], [3.2, 9.596, 12.551], [0.452, 0.403, 5.75], [0.632, 2.821, 11.954], [10.4, 6.648, 6.307], [6.131, 1.59, 6.431], [0.569, 4.637, 9.965], [9.256, 7.77, 12.672], [1.228, 3.154, 5.355], [0.877, 4.331, 11.548], [7.602, 1.926, 6.99], [0.953, 1.858, 6.316], [0.187, 7.141, 10.507], [5.069, 4.354, 5.799], [8.748, 5.834, 9.662], [5.497, 9.617, 10.718], [8.111, 3.444, 11.743], [2.431, 1.623, 6.926], [10.278, 2.245, 7.37], [0.326, 1.234, 11.804], [8.192, 2.051, 10.994], [3.51, 1.493, 8.118], [5.62, 2.829, 5.479], [5.017, 1.381, 7.584], [7.861, 8.055, 11.945], [6.173, 5.943, 10.789], [8.871, 6.285, 5.82], [3.534, 5.582, 11.144], [0.976, 0.718, 10.408], [7.275, 6.494, 6.162], [1.404, 9.086, 15.398], [0.065, 7.016, 12.122], [2.263, 4.556, 7.416], [8.531, 4.134, 7.746], [7.897, 8.555, 10.393], [10.399, 9.663, 6.683], [6.222, 5.468, 5.407], [3.064, 0.186, 8.927], [1.3, 7.846, 12.705], [7.186, 9.444, 6.742], [1.844, 10.022, 18.01], [3.566, 10.842, 23.833], [3.528, 9.856, 20.109], [8.749, 8.79, 19.617], [8.802, 3.195, 21.832], [7.062, 8.401, 23.788], [7.068, 10.844, 23.836], [5.314, 4.442, 23.416], [5.378, 3.269, 19.662], [7.065, 1.784, 22.311], [8.848, 4.8, 18.117], [9.21, 9.858, 17.893], [3.564, 3.149, 23.783], [0.068, 0.8, 18.37], [3.568, 7.029, 22.31], [8.815, 0.665, 22.022], [9.024, 2.121, 18.063], [3.563, 5.592, 23.841], [0.071, 9.875, 19.954], [1.808, 3.188, 21.83], [0.069, 5.588, 23.845], [8.81, 8.442, 21.83], [5.317, 0.666, 22.018], [6.941, 9.731, 19.398], [7.113, 7.305, 20.204], [7.097, 6.602, 11.96], [1.814, 3.447, 19.73], [0.038, 4.562, 20.024], [1.88, 2.069, 18.225], [5.318, 9.694, 23.408], [5.311, 3.192, 21.828], [7.111, 5.979, 18.672], [7.064, 5.593, 23.845], [8.768, 3.293, 19.704], [3.618, 4.476, 19.878], [0.059, 3.146, 23.786], [8.812, 4.443, 23.42], [5.267, 8.687, 19.656], [5.317, 5.913, 22.026], [3.571, 2.026, 20.222], [7.065, 7.032, 22.316], [3.535, 7.262, 20.073], [5.397, 0.582, 13.184], [1.819, 9.691, 23.408], [0.069, 7.026, 22.313], [2.885, 8.567, 16.688], [7.072, 4.566, 20.011], [1.824, 8.438, 21.824], [7.058, 3.15, 23.788], [3.572, 8.399, 23.781], [8.817, 5.916, 22.033], [1.744, 8.744, 19.78], [3.565, 1.78, 22.308], [3.652, 5.964, 18.491], [0.098, 7.301, 20.169], [7.062, 2.097, 20.137], [0.061, 2.034, 20.126], [0.074, 8.397, 23.78], [0.181, 1.084, 16.152], [1.817, 5.91, 22.023], [8.816, 9.695, 23.413], [1.72, 7.478, 18.135], [5.481, 7.216, 18.259], [0.067, 10.838, 23.839], [0.055, 5.98, 18.658], [3.459, 0.762, 18.627], [1.78, 4.91, 18.187], [1.813, 0.662, 22.019], [0.064, 1.778, 22.313], [1.815, 4.442, 23.416], [4.325, 8.871, 15.084], [5.318, 8.441, 21.824], [8.808, 7.268, 18.214], [9.17, 8.53, 15.937], [4.004, 10.239, 14.036], [3.515, 6.663, 16.512], [6.957, 0.528, 17.234], [6.612, 3.537, 13.428], [6.817, 1.204, 11.16], [5.402, 4.742, 18.07], [4.369, 9.543, 17.764], [2.98, 0.872, 15.067], [3.829, 3.366, 16.192], [9.225, 3.228, 15.99], [5.656, 6.84, 15.556], [4.954, 2.002, 18.041], [1.196, 10.818, 14.946]]}, "run_times": ["melt and quench of 2 cells with the learned potential PET-MAD, 64 runs (159 atoms): 1,997 to 5,311 s each on 4 vCPUs (AMD EPYC, Intel Xeon).", "r²SCAN relaxation, 125 runs (159 atoms): 112 to 1,273 s each on 16 vCPUs (AMD EPYC, Intel Xeon).", "HSE06 single point, 4 runs (159 atoms): 459 to 720 s each on 16 vCPUs (AMD EPYC)."]}